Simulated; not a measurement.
{"material": "β-Al₁.₂₅Ga₀.₇₅O₃/β-Al₀.₇₅Ga₁.₂₅O₃ on β-Al₀.₇₅Ga₁.₂₅O₃(010)", "family": "junctions of β-Ga₂O₃'s alloys", "design": {"substrate": "beta-Al0.75Ga1.25O3", "face": "010", "first": "beta-Al1.25Ga0.75O3", "second": "beta-Al0.75Ga1.25O3"}, "junction": "β-Al₁.₂₅Ga₀.₇₅O₃/β-Al₀.₇₅Ga₁.₂₅O₃ on β-Al₀.₇₅Ga₁.₂₅O₃(010)", "structure": "β-gallia", "substrate": "β-Al₀.₇₅Ga₁.₂₅O₃", "face": "(010)", "method": {"program": "dft", "version": "0.2.0 for most permittivities and relaxations of superlattices", "settings": "PAW at 520 eV. Each layer is relaxed in r²SCAN as a strained bulk crystal. Its band edges are those of a dielectric-dependent hybrid, which is PBE0 with its share of exact exchange set once to the inverse of the layer's electronic permittivity in r²SCAN. r²SCAN adds the shifts from a finer k-mesh and from spin–orbit coupling. The potentials at the atoms of an r²SCAN superlattice line up the two layers, whose middles are held while the interfaces relax, and the barriers are the mean of its two interfaces'."}, "check_against_measurements": {"summary": "The barrier for electrons was compared with 10 measured junctions of β-(Al,Ga)₂O₃ on β-Ga₂O₃ (Bhuiyan et al., 2020, 2021 and 2023; Wakabayashi et al., 2018), each a valence offset from photoemission plus measured gaps, with up to 52% Al, which was rounded to eighths. Its mean error was 0.07 eV in a value and 0.12 eV in a change between two junctions, but nine of the ten come from one laboratory and are uncertain by 0.15 to 0.2 eV, and four are on (100), which isn't offered here since its calculated value depends by up to 0.2 eV on where the alloy's cell is cut. The barrier for holes, on which the type of alignment rests, failed its check, and the face's effect, alloys with In or more Al, other substrates and the gaps are unchecked.", "properties": {"barrier for electrons": {"bar": "met", "least_change_taken_as_resolved": "0.2 eV"}}, "failed": {"barrier for holes": "an error in a change of 0.133 eV, against a bar of 0.06 and 0.125 for predicting no change"}}, "warnings": "An alloy is one small ordered cell, the interfaces are undoped, and the atoms don't vibrate. Whether a layer could be grown, or would relax its strain, separate or take another structure, is untested.", "definitions": "The barrier for electrons is the second layer's conduction edge less the first's, and that for holes is the first's valence edge less the second's. Of the four methods, the last is the result, and the only one that the check against measurements speaks of. The substrate only sets the lattice in the plane. Strain is positive under tension, against a lattice that in an alloy is interpolated linearly between calculated ones.", "barriers_from_the_first_layer_into_the_second_eV": {"r²SCAN": {"electrons": -0.501, "holes": 0.081}, "HSE06": {"electrons": -0.475, "holes": 0.052}, "dielectric-dependent hybrid": {"electrons": -0.544, "holes": -0.078}, "that hybrid with spin–orbit coupling": {"electrons": -0.543, "holes": -0.078}}, "calculated_alignment": "between straddling and staggered, as one barrier is under 0.1 eV", "layers": [{"material": "β-Al₁.₂₅Ga₀.₇₅O₃", "is_an_ordered_model_of_an_alloy": true, "strains_along_the_cell_vectors_in_the_plane_percent": [0.84, 0.93], "principal_strains_in_the_plane_percent": [0.83, 0.97], "strain_along_the_growth_percent": -0.99, "mean_bonds_A": {"Al–O": 1.934, "Al–O in tetrahedra": 1.787, "Ga–O in tetrahedra": 1.842}, "electronic_permittivity_r2scan": 3.25, "share_of_exact_exchange": 0.307, "orbitals_of_the_edges_r2scan": {"valence": {"O 2p": 0.98, "Al 3p": 0.006, "Ga 4p": 0.006}, "conduction": {"O 2s": 0.302, "O 2p": 0.068, "Al 3s": 0.231, "Al 3p": 0.005, "Ga 4s": 0.379, "Ga 4p": 0.014}}, "gap_eV": {"r²SCAN": 4.109, "HSE06": 5.249, "dielectric-dependent hybrid": 6.594, "that hybrid with spin–orbit coupling": 6.595}, "structure_before_relaxing_A": {"symbols": ["O", "O", "O", "O", "O", "O", "O", "O", "O", "O", "O", "O", "Al", "Al", "Al", "Al", "Al", "Ga", "Ga", "Ga"], "cell": [[5.738, 0.0, 0.0], [-2.903396, 11.732079, 0.0], [0.0, 0.0, 2.942174]], "positions": [[0.15212, 1.935793, 0.0], [2.728206, 2.02965, 0.0], [0.034582, 5.819111, 0.0], [2.800022, 5.912968, 0.0], [0.106397, 9.70243, 0.0], [2.682484, 9.796286, 0.0], [4.25172, 0.046928, 1.471087], [1.558095, 3.83639, 1.471087], [4.134182, 3.930247, 1.471087], [-1.299578, 7.801833, 1.471087], [1.276508, 7.895689, 1.471087], [-1.417117, 11.685151, 1.471087], [2.949113, 3.988907, 0.0], [-0.114509, 7.743172, 0.0], [1.337189, 1.877133, 1.471087], [1.497415, 9.854947, 1.471087], [4.300404, 1.055887, 0.0], [-1.4658, 10.676192, 0.0], [-0.014102, 4.810153, 1.471087], [2.848706, 6.921927, 1.471087]]}, "structure_after_relaxing_A": {"symbols": ["O", "O", "O", "O", "O", "O", "O", "O", "O", "O", "O", "O", "Al", "Al", "Al", "Al", "Al", "Ga", "Ga", "Ga"], "cell": [[5.738, 0.0, 0.0], [-2.903396, 11.732079, 0.0], [0.0, 0.0, 2.928777]], "positions": [[0.155709, 1.867768, 0.0], [2.756322, 2.022642, -0.0], [0.03982, 5.887372, -0.0], [2.799504, 5.834455, -0.0], [0.122601, 9.695217, -0.0], [2.624987, 9.837858, -0.0], [4.255575, 0.064479, 1.464389], [1.565278, 3.779772, 1.464389], [4.099381, 3.931459, 1.464389], [-1.25951, 7.805276, 1.464389], [1.268175, 7.937104, 1.464389], [-1.405768, 11.74053, 1.464389], [2.926244, 3.960744, -0.0], [-0.074768, 7.751242, -0.0], [1.351337, 1.854862, 1.464389], [1.457916, 9.90127, 1.464389], [4.305082, 1.062605, 0.0], [-1.480855, 10.66052, 0.0], [-0.019144, 4.791338, 1.464389], [2.858152, 6.93428, 1.464389]]}}, {"material": "β-Al₀.₇₅Ga₁.₂₅O₃", "is_an_ordered_model_of_an_alloy": true, "strains_along_the_cell_vectors_in_the_plane_percent": [0.0, 0.0], "principal_strains_in_the_plane_percent": [-0.0, 0.0], "strain_along_the_growth_percent": -0.58, "mean_bonds_A": {"Al–O": 1.932, "Ga–O": 1.984, "Ga–O in tetrahedra": 1.841}, "electronic_permittivity_r2scan": 3.44, "share_of_exact_exchange": 0.29, "orbitals_of_the_edges_r2scan": {"valence": {"O 2p": 0.985, "Ga 3d": 0.005}, "conduction": {"O 2s": 0.309, "O 2p": 0.053, "Al 3s": 0.129, "Ga 4s": 0.496, "Ga 4p": 0.012}}, "gap_eV": {"r²SCAN": 3.689, "HSE06": 4.825, "dielectric-dependent hybrid": 5.972, "that hybrid with spin–orbit coupling": 5.973}, "structure_before_relaxing_A": {"symbols": ["O", "O", "O", "O", "O", "O", "O", "O", "O", "O", "O", "O", "Al", "Al", "Al", "Ga", "Ga", "Ga", "Ga", "Ga"], "cell": [[5.738, 0.0, 0.0], [-2.903396, 11.732079, 0.0], [0.0, 0.0, 2.991]], "positions": [[0.15212, 1.935793, 0.0], [2.728206, 2.02965, 0.0], [0.034582, 5.819111, 0.0], [2.800022, 5.912968, 0.0], [0.106397, 9.70243, 0.0], [2.682484, 9.796286, 0.0], [4.25172, 0.046928, 1.4955], [1.558095, 3.83639, 1.4955], [4.134182, 3.930247, 1.4955], [-1.299578, 7.801833, 1.4955], [1.276508, 7.895689, 1.4955], [-1.417117, 11.685151, 1.4955], [2.949113, 3.988907, 0.0], [-0.114509, 7.743172, 0.0], [1.337189, 1.877133, 1.4955], [1.497415, 9.854947, 1.4955], [4.300404, 1.055887, 0.0], [-1.4658, 10.676192, 0.0], [-0.014102, 4.810153, 1.4955], [2.848706, 6.921927, 1.4955]]}, "structure_after_relaxing_A": {"symbols": ["O", "O", "O", "O", "O", "O", "O", "O", "O", "O", "O", "O", "Al", "Al", "Al", "Ga", "Ga", "Ga", "Ga", "Ga"], "cell": [[5.738, 0.0, 0.0], [-2.903396, 11.732079, 0.0], [0.0, 0.0, 2.973587]], "positions": [[0.208004, 1.953868, 0.0], [2.710891, 2.075685, 0.0], [0.019542, 5.85516, 0.0], [2.798989, 5.834285, 0.0], [0.080509, 9.649936, 0.0], [2.70541, 9.78351, 0.0], [4.257364, 0.053898, 1.486793], [1.571164, 3.815975, 1.486793], [4.086894, 3.926455, 1.486793], [-1.266184, 7.754303, 1.486793], [1.24166, 7.859703, 1.486793], [-1.412066, 11.775427, 1.486793], [2.919724, 3.990357, 0.0], [-0.10968, 7.711602, 0.0], [1.368629, 1.90306, 1.486793], [1.4819, 9.856323, 1.486793], [4.317412, 1.122059, 0.0], [-1.453386, 10.705687, 0.0], [-0.030738, 4.787496, 1.486793], [2.850003, 6.906006, 1.486793]]}}], "superlattice": {"thicknesses_A": {"β-Al₀.₇₅Ga₁.₂₅O₃": 10.4, "β-Al₁.₂₅Ga₀.₇₅O₃": 10.3}, "atoms_held": [2, 5, 9, 12, 16, 19, 22, 25, 29, 32, 36, 39, 44, 47, 50, 53, 58, 61, 64, 67, 71, 74, 78, 81, 85, 88, 93, 96, 100, 103, 107, 110, 113, 116, 121, 124, 127, 130, 135, 138], "structure_before_relaxing_A": {"symbols": ["O", "O", "O", "O", "O", "O", "O", "O", "O", "O", "O", "O", "O", "O", "O", "O", "O", "O", "O", "O", "O", "O", "O", "O", "O", "O", "O", "O", "O", "O", "O", "O", "O", "O", "O", "O", "O", "O", "O", "O", "O", "O", "Al", "Al", "Al", "Al", "Al", "Al", "Al", "Al", "Al", "Al", "Ga", "Ga", "Ga", "Ga", "Ga", "Ga", "Ga", "Ga", "Ga", "Ga", "Ga", "Ga", "Ga", "Ga", "Ga", "Ga", "Ga", "Ga", "O", "O", "O", "O", "O", "O", "O", "O", "O", "O", "O", "O", "O", "O", "O", "O", "O", "O", "O", "O", "O", "O", "O", "O", "O", "O", "O", "O", "O", "O", "O", "O", "O", "O", "O", "O", "O", "O", "O", "O", "O", "O", "Al", "Al", "Al", "Al", "Al", "Al", "Al", "Al", "Al", "Al", "Al", "Al", "Al", "Al", "Al", "Al", "Al", "Ga", "Ga", "Ga", "Ga", "Ga", "Ga", "Ga", "Ga", "Ga", "Ga", "Ga"], "cell": [[5.738, 0.0, 0.0], [-2.903396, 11.732079, 0.0], [0.0, 0.0, 20.658274]], "positions": [[0.208004, 1.953868, 0.0], [0.208004, 1.953868, 2.973587], [0.208004, 1.953868, 5.947174], [0.208004, 1.953868, 8.920761], [2.710891, 2.075685, 2.973587], [2.710891, 2.075685, 5.947174], [2.710891, 2.075685, 8.920761], [0.019542, 5.85516, 0.0], [0.019542, 5.85516, 2.973587], [0.019542, 5.85516, 5.947174], [0.019542, 5.85516, 8.920761], [2.798989, 5.834285, 2.973587], [2.798989, 5.834285, 5.947174], [2.798989, 5.834285, 8.920761], [0.080509, 9.649936, 0.0], [0.080509, 9.649936, 2.973587], [0.080509, 9.649936, 5.947174], [0.080509, 9.649936, 8.920761], [2.70541, 9.78351, 2.973587], [2.70541, 9.78351, 5.947174], [2.70541, 9.78351, 8.920761], [4.257364, 0.053898, 1.486793], [4.257364, 0.053898, 4.46038], [4.257364, 0.053898, 7.433967], [1.571164, 3.815975, 1.486793], [1.571164, 3.815975, 4.46038], [1.571164, 3.815975, 7.433967], [1.571164, 3.815975, 10.407554], [4.086894, 3.926455, 1.486793], [4.086894, 3.926455, 4.46038], [4.086894, 3.926455, 7.433967], [-1.266184, 7.754303, 1.486793], [-1.266184, 7.754303, 4.46038], [-1.266184, 7.754303, 7.433967], [-1.266184, 7.754303, 10.407554], [1.24166, 7.859703, 1.486793], [1.24166, 7.859703, 4.46038], [1.24166, 7.859703, 7.433967], [1.49133, 0.043348, 1.486793], [1.49133, 0.043348, 4.46038], [1.49133, 0.043348, 7.433967], [1.49133, 0.043348, 10.407554], [2.919724, 3.990357, 0.0], [2.919724, 3.990357, 2.973587], [2.919724, 3.990357, 5.947174], [2.919724, 3.990357, 8.920761], [-0.10968, 7.711602, 2.973587], [-0.10968, 7.711602, 5.947174], [-0.10968, 7.711602, 8.920761], [1.368629, 1.90306, 1.486793], [1.368629, 1.90306, 4.46038], [1.368629, 1.90306, 7.433967], [1.4819, 9.856323, 1.486793], [1.4819, 9.856323, 4.46038], [1.4819, 9.856323, 7.433967], [1.4819, 9.856323, 10.407554], [4.317412, 1.122059, 0.0], [4.317412, 1.122059, 2.973587], [4.317412, 1.122059, 5.947174], [4.317412, 1.122059, 8.920761], [-1.453386, 10.705687, 2.973587], [-1.453386, 10.705687, 5.947174], [-1.453386, 10.705687, 8.920761], [-0.030738, 4.787496, 1.486793], [-0.030738, 4.787496, 4.46038], [-0.030738, 4.787496, 7.433967], [2.850003, 6.906006, 1.486793], [2.850003, 6.906006, 4.46038], [2.850003, 6.906006, 7.433967], [2.850003, 6.906006, 10.407554], [0.155709, 1.867768, 11.871943], [0.155709, 1.867768, 14.80072], [0.155709, 1.867768, 17.729497], [2.756322, 2.022642, 11.871943], [2.756322, 2.022642, 14.80072], [2.756322, 2.022642, 17.729497], [2.756322, 2.022642, -0.0], [0.03982, 5.887372, 11.871943], [0.03982, 5.887372, 14.80072], [0.03982, 5.887372, 17.729497], [2.799504, 5.834455, 11.871943], [2.799504, 5.834455, 14.80072], [2.799504, 5.834455, 17.729497], [2.799504, 5.834455, -0.0], [0.122601, 9.695217, 11.871943], [0.122601, 9.695217, 14.80072], [0.122601, 9.695217, 17.729497], [2.624987, 9.837858, 11.871943], [2.624987, 9.837858, 14.80072], [2.624987, 9.837858, 17.729497], [2.624987, 9.837858, -0.0], [4.255575, 0.064479, 10.407555], [4.255575, 0.064479, 13.336332], [4.255575, 0.064479, 16.265109], [4.255575, 0.064479, 19.193886], [1.565278, 3.779772, 13.336332], [1.565278, 3.779772, 16.265109], [1.565278, 3.779772, 19.193886], [4.099381, 3.931459, 10.407555], [4.099381, 3.931459, 13.336332], [4.099381, 3.931459, 16.265109], [4.099381, 3.931459, 19.193886], [-1.25951, 7.805276, 13.336332], [-1.25951, 7.805276, 16.265109], [-1.25951, 7.805276, 19.193886], [1.268175, 7.937104, 10.407555], [1.268175, 7.937104, 13.336332], [1.268175, 7.937104, 16.265109], [1.268175, 7.937104, 19.193886], [1.497628, 0.008451, 13.336332], [1.497628, 0.008451, 16.265109], [1.497628, 0.008451, 19.193886], [2.926244, 3.960744, 11.871943], [2.926244, 3.960744, 14.80072], [2.926244, 3.960744, 17.729497], [-0.074768, 7.751242, 11.871943], [-0.074768, 7.751242, 14.80072], [-0.074768, 7.751242, 17.729497], [-0.074768, 7.751242, -0.0], [1.351337, 1.854862, 10.407555], [1.351337, 1.854862, 13.336332], [1.351337, 1.854862, 16.265109], [1.351337, 1.854862, 19.193886], [1.457916, 9.90127, 13.336332], [1.457916, 9.90127, 16.265109], [1.457916, 9.90127, 19.193886], [4.305082, 1.062605, 11.871943], [4.305082, 1.062605, 14.80072], [4.305082, 1.062605, 17.729497], [-1.480855, 10.66052, 11.871943], [-1.480855, 10.66052, 14.80072], [-1.480855, 10.66052, 17.729497], [-1.480855, 10.66052, -0.0], [-0.019144, 4.791338, 10.407555], [-0.019144, 4.791338, 13.336332], [-0.019144, 4.791338, 16.265109], [-0.019144, 4.791338, 19.193886], [2.858152, 6.93428, 13.336332], [2.858152, 6.93428, 16.265109], [2.858152, 6.93428, 19.193886]]}, "structure_after_relaxing_A": {"symbols": ["O", "O", "O", "O", "O", "O", "O", "O", "O", "O", "O", "O", "O", "O", "O", "O", "O", "O", "O", "O", "O", "O", "O", "O", "O", "O", "O", "O", "O", "O", "O", "O", "O", "O", "O", "O", "O", "O", "O", "O", "O", "O", "Al", "Al", "Al", "Al", "Al", "Al", "Al", "Al", "Al", "Al", "Ga", "Ga", "Ga", "Ga", "Ga", "Ga", "Ga", "Ga", "Ga", "Ga", "Ga", "Ga", "Ga", "Ga", "Ga", "Ga", "Ga", "Ga", "O", "O", "O", "O", "O", "O", "O", "O", "O", "O", "O", "O", "O", "O", "O", "O", "O", "O", "O", "O", "O", "O", "O", "O", "O", "O", "O", "O", "O", "O", "O", "O", "O", "O", "O", "O", "O", "O", "O", "O", "O", "O", "Al", "Al", "Al", "Al", "Al", "Al", "Al", "Al", "Al", "Al", "Al", "Al", "Al", "Al", "Al", "Al", "Al", "Ga", "Ga", "Ga", "Ga", "Ga", "Ga", "Ga", "Ga", "Ga", "Ga", "Ga"], "cell": [[5.738, 0.0, 0.0], [-2.903396, 11.732079, 0.0], [0.0, 0.0, 20.658274]], "positions": [[0.199263, 1.936869, 0.012893], [0.207394, 1.951608, 2.976279], [0.208004, 1.953868, 5.947174], [0.20876, 1.947295, 8.915233], [2.709762, 2.073223, 2.976758], [2.710891, 2.075685, 5.947174], [2.709416, 2.071263, 8.91062], [0.028942, 5.872063, 0.017469], [0.020053, 5.862693, 2.977455], [0.019542, 5.85516, 5.947174], [0.022314, 5.86256, 8.911585], [2.799042, 5.836052, 2.975147], [2.798989, 5.834285, 5.947174], [2.798721, 5.833489, 8.912919], [0.102372, 9.67294, -0.037439], [0.084427, 9.650683, 2.973826], [0.080509, 9.649936, 5.947174], [0.087465, 9.659099, 8.919085], [2.705355, 9.779709, 2.968456], [2.70541, 9.78351, 5.947174], [2.700455, 9.793718, 8.92553], [4.253474, 0.050482, 1.485269], [4.257364, 0.053898, 4.46038], [4.258448, 0.057199, 7.440627], [1.570276, 3.813558, 1.491008], [1.571164, 3.815975, 4.46038], [1.57137, 3.816723, 7.432829], [1.569024, 3.799345, 10.407785], [4.089291, 3.931748, 1.499321], [4.086894, 3.926455, 4.46038], [4.088298, 3.926609, 7.427775], [-1.264972, 7.778488, 1.488014], [-1.266184, 7.754303, 4.46038], [-1.266743, 7.761902, 7.432324], [-1.264863, 7.780402, 10.396346], [1.247097, 7.871702, 1.486853], [1.24166, 7.859703, 4.46038], [1.242989, 7.863361, 7.431054], [1.485729, 0.028923, 1.495337], [1.49133, 0.043348, 4.46038], [1.492649, 0.043737, 7.426128], [1.494156, 0.025456, 10.388267], [2.921038, 3.983941, 0.020495], [2.919219, 3.988627, 2.977906], [2.919724, 3.990357, 5.947174], [2.920678, 3.984599, 8.909151], [-0.106412, 7.719163, 2.977584], [-0.10968, 7.711602, 5.947174], [-0.10145, 7.720614, 8.913613], [1.366251, 1.891594, 1.489879], [1.368629, 1.90306, 4.46038], [1.368998, 1.901102, 7.433064], [1.489117, 9.863165, 1.473936], [1.4819, 9.856323, 4.46038], [1.481455, 9.862068, 7.433321], [1.483977, 9.883585, 10.41439], [4.31094, 1.093381, -0.020644], [4.316768, 1.120949, 2.969831], [4.317412, 1.122059, 5.947174], [4.316306, 1.11912, 8.936236], [-1.45195, 10.699082, 2.982435], [-1.453386, 10.705687, 5.947174], [-1.452152, 10.700165, 8.903049], [-0.028028, 4.790469, 1.495672], [-0.030738, 4.787496, 4.46038], [-0.030508, 4.786694, 7.430412], [2.856719, 6.912973, 1.494955], [2.850003, 6.906006, 4.46038], [2.851015, 6.908853, 7.429671], [2.856349, 6.913961, 10.391206], [0.163774, 1.887561, 11.870135], [0.155709, 1.867768, 14.80072], [0.155275, 1.877058, 17.730878], [2.756547, 2.035461, 11.86465], [2.756322, 2.022642, 14.80072], [2.757782, 2.028624, 17.734961], [2.711163, 2.065246, 0.017887], [0.030918, 5.872161, 11.864552], [0.03982, 5.887372, 14.80072], [0.037256, 5.881164, 17.732095], [2.80125, 5.831682, 11.868231], [2.799504, 5.834455, 14.80072], [2.801333, 5.836063, 17.730816], [2.7988, 5.838341, 0.013105], [0.103617, 9.675781, 11.916162], [0.122601, 9.695217, 14.80072], [0.118245, 9.688925, 17.724434], [2.666853, 9.811384, 11.934551], [2.624987, 9.837858, 14.80072], [2.633125, 9.82607, 17.716999], [2.665056, 9.814646, -0.057378], [4.260439, 0.08755, 10.45414], [4.258549, 0.069426, 13.338537], [4.255575, 0.064479, 16.265109], [4.254645, 0.029898, 19.13695], [1.566692, 3.78236, 13.340339], [1.565278, 3.779772, 16.265109], [1.567687, 3.797629, 19.18556], [4.092599, 3.927907, 10.383394], [4.099073, 3.925148, 13.331633], [4.099381, 3.931459, 16.265109], [4.094325, 3.929453, 19.20809], [-1.259347, 7.786923, 13.340126], [-1.25951, 7.805276, 16.265109], [-1.258906, 7.781885, 19.195274], [1.248069, 7.875331, 10.395944], [1.264339, 7.92647, 13.339659], [1.268175, 7.937104, 16.265109], [1.263916, 7.923549, 19.193115], [1.503649, 0.021615, 13.338554], [1.497628, 0.008451, 16.265109], [1.496704, 0.029845, 19.203661], [2.925071, 3.970976, 11.862601], [2.926244, 3.960744, 14.80072], [2.924913, 3.970462, 17.733717], [-0.088804, 7.732813, 11.87059], [-0.074768, 7.751242, 14.80072], [-0.07984, 7.743333, 17.729423], [-0.093263, 7.73137, 0.0102], [1.36259, 1.882924, 10.407104], [1.354216, 1.864612, 13.340661], [1.351337, 1.854862, 16.265109], [1.360131, 1.878119, 19.18721], [1.454751, 9.894468, 13.350852], [1.457916, 9.90127, 16.265109], [1.457507, 9.876927, 19.173671], [4.311385, 1.093962, 11.896859], [4.305082, 1.062605, 14.80072], [4.306185, 1.071467, 17.713925], [-1.466633, 10.682592, 11.866975], [-1.480855, 10.66052, 14.80072], [-1.480612, 10.66746, 17.740756], [-1.465001, 10.684057, 0.015747], [-0.025122, 4.787737, 10.390282], [-0.020674, 4.790212, 13.336337], [-0.019144, 4.791338, 16.265109], [-0.024568, 4.790763, 19.202074], [2.854295, 6.932505, 13.334336], [2.858152, 6.93428, 16.265109], [2.854122, 6.93094, 19.200017]]}}, "run_times": ["r²SCAN relaxation of a strained layer in the DFT code, 2 runs (20 atoms): 21 to 28 s each on 16 vCPUs (AMD EPYC).", "r²SCAN bands and permittivity of a strained layer in the DFT code, 2 runs (20 atoms): 67 to 78 s each on 16 vCPUs (AMD EPYC).", "r²SCAN, HSE06, dielectric-dependent hybrid and spin–orbit levels of a strained layer in the DFT code, 2 runs (20 atoms): 53 to 82 s each on 16 vCPUs (AMD EPYC).", "r²SCAN relaxation of the superlattice (140 atoms): 73 s on 16 vCPUs (AMD EPYC)."]}